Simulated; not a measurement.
{"formula": "BaCa6O(PO4)4", "space_group": "R-3m", "property": "Seebeck coefficient against doping and temperature", "of": {"carriers": "electrons"}, "method": {"name": "Boltzmann equation at a constant relaxation time, on r²SCAN's bands with spin–orbit coupling", "program": "The DFT code and BoltzTraP2 26.3.1", "known_error": "In our only tests with gaps over 1 eV in r²SCAN, on three oxides and TiCoSb, whose gaps reach 2.2 eV, it fell short of all 14 measured coefficients, typically by a third. Our checks add no k-points between the lines that a note describes, so a value can occasionally be off by several times what they show, above all where many bands cross near an edge, as in a supercell."}, "notes": ["Each mass is that of one parabolic band with as many electrons and the same conductivity or Seebeck coefficient.", "The values without an axis are for grains of all orientations side by side.", "While one sign of carrier conducts, the coefficient depends on how the relaxation time changes with energy, and not on its length. The second set of values has scattering in proportion to the density of states, which in doped crystals missed measurements by more, nearly always falling short, and sometimes had the wrong sign.", "The highest power factor is sought among the dopings of 10¹⁷ to 10²¹ per cm³ that give the coefficient the carriers' own sign, and leave the Fermi level within 0.5 eV of the gap.", "Doping only moves the Fermi level in the static crystal's bands, which is crude at 10²¹ per cm³. Phonon drag and polarons are left out, and whether the crystal can be so doped or so heated isn't calculated.", "The remaining notes are on the crystal's structure and ground state.", "A measured crystal that otherwise matches it is reported with a distortion to a lower symmetry, which the calculated one lacks.", "The gap in r²SCAN is typically 20 to 30% too narrow, by our tests."], "values": {"net_doping_per_cm3": [1e+18, 1e+19, 1e+20, 1e+21], "seebeck_coefficient_microvolt_per_K": {"300 K": [-433, -240, -85, -16], "600 K": [-524, -328, -147, -32], "900 K": [-577, -380, -191, -46]}, "seebeck_coefficient_with_scattering_by_density_of_states_microvolt_per_K": {"300 K": [-385, -194, -51, 16], "600 K": [-470, -274, -98, 19], "900 K": [-519, -322, -134, 14]}, "seebeck_coefficient_by_axis_microvolt_per_K": {"a": {"300 K": [-433, -240, -85, -23], "600 K": [-525, -329, -149, -43], "900 K": [-581, -384, -196, -59]}, "c": {"300 K": [-432, -240, -84, 2], "600 K": [-522, -325, -144, -2], "900 K": [-570, -372, -182, -12]}}, "conductivity_over_relaxation_time_1e18_per_ohm_m_s": {"300 K": [0.043, 0.43, 4.0, 22], "600 K": [0.04, 0.39, 3.7, 21], "900 K": [0.036, 0.35, 3.3, 19]}, "conductivity_over_relaxation_time_by_axis_1e18_per_ohm_m_s": {"a": {"300 K": [0.042, 0.42, 3.9, 24], "600 K": [0.039, 0.39, 3.6, 23], "900 K": [0.035, 0.35, 3.3, 21]}, "c": {"300 K": [0.045, 0.45, 4.1, 19], "600 K": [0.042, 0.41, 3.8, 17], "900 K": [0.036, 0.36, 3.4, 15]}}, "fermi_level_above_the_conduction_band_bottom_eV": {"300 K": [-0.06, 0.0, 0.12, 0.43], "600 K": [-0.19, -0.06, 0.09, 0.42], "900 K": [-0.33, -0.15, 0.05, 0.4]}, "conductivity_mass_in_electron_masses": {"300 K": [0.65, 0.66, 0.71, 1.3], "600 K": [0.71, 0.71, 0.76, 1.3], "900 K": [0.79, 0.8, 0.85, 1.5]}, "seebeck_mass_in_electron_masses": {"300 K": [0.62, 0.63, 0.64, 0.53], "600 K": [0.63, 0.63, 0.64, 0.53], "900 K": [0.64, 0.64, 0.64, 0.52]}, "highest_power_factor_over_relaxation_time_1e10_W_per_m_K2_s": {"300 K": 3.1, "600 K": 8.0, "900 K": 13}, "doping_at_that_power_factor_per_cm3": {"300 K": 4e+19, "600 K": 1e+20, "900 K": 2e+20}, "seebeck_coefficient_at_that_power_factor_microvolt_per_K": {"300 K": -138, "600 K": -145, "900 K": -160}, "gap_of_these_bands_eV": 4.99}, "structure": {"cell": {"a": 7.094, "c": 25.054}, "sites": [["Ba", "3a", 0, 0, 0], ["Ca", "18h", 0.1553, 0.8447, 0.4361], ["P", "6c", 0, 0, 0.1334], ["P", "6c", 0, 0, 0.317], ["O", "3b", 0, 0, 0.5], ["O", "6c", 0, 0, 0.1951], ["O", "6c", 0, 0, 0.3792], ["O", "18h", 0.1174, 0.8826, 0.7048], ["O", "18h", 0.1187, 0.8813, 0.1146]], "relaxed_in": "r²SCAN", "starting_structure": "a measured one from the Crystallography Open Database"}, "ground_state": {"method": "r²SCAN", "program": "dft", "energy_above_hull_meV_per_atom": 0, "magnetic_order": "none"}, "notes_on_the_results": {"notes": ["The bands have a gap of 4.99 eV, against a gap of 4.99 eV without spin–orbit coupling.", "Within 0.3 eV of their bottom, the conduction bands have minima at Γ (one valley).", "The sums count the calculated bands' states within 1.2 eV of the band edges, with BoltzTraP2's limit on the Fermi function's argument (fd._FD_XMAX) set to 60. For the second set, our script finds the mean squared velocity at each energy in bins of 0.005 meV, on up to eight randomly shifted k-meshes.", "BoltzTraP2 interpolated the bands from 330 k-points that symmetry leaves distinct, and misses further points near the edges by about 1 meV. The crystal's lattice planes lie up to 8.4 Å apart, so each k-point near a band edge was put on a line of 16 across the zone, at right angles to those planes. As a check, the sums were repeated with lines of half as many, and with a Fourier series that is smoother from one line to the next, each time with other random shifts. That changes the given tables of Seebeck coefficients and conductivities by 1% or less, with a coefficient's size taken as at least 86 μV/K and at most 500.", "The remaining notes are on the crystal's structure and ground state.", "The crystal's relaxation began in space group C2/m with 28 atoms in the primitive cell, and ended within 0.03 Å of the higher symmetry of space group R-3m."]}, "run_times": {"this_property": ["r²SCAN+SOC single point with band energies, 3 runs (28 atoms, 30 k-points): from 19 s (bands at 5 k-points) to 77 s (bands at 86 k-points) on 16 vCPUs (AMD EPYC), summing to 2.2 min.", "r²SCAN+SOC single point with band energies, 2 runs (28 atoms, 30 k-points, bands at 121 k-points): 3.6 to 4.6 min each on 16 vCPUs (Intel Xeon).", "BoltzTraP2, band interpolation and Boltzmann transport, 3 runs (28 atoms, 10 bands): from 16 s (186 irreducible k-points) to 17 s (330 irreducible k-points) on 4 vCPUs (AMD EPYC), summing to 49 s.", "BoltzTraP2, band interpolation and search for valleys (28 atoms, 10 bands, 94 irreducible k-points): 2 s on 4 vCPUs (Intel Xeon).", "Together these used 2.8 vCPU-hours."]}}